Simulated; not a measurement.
{"material": "amorphous SiO₂/largely crystalline HfO₂ with an oxide layer of 75% Al and 25% Y", "family": "dipole layers between amorphous silica and largely crystalline hafnia", "design": {"dopant": "Al", "codopant": "Y", "share": 25}, "added_cations_1e14_per_cm2": {"Al": 5.44, "Y": 1.81}, "method": "Learned potentials made this structure. NEP89 quenched the two films, and PET-MAD relaxed them, and then, with every mass set to 25 u, melted the middle of the stack at 5000 K, held it at 3200 K for 4.5 ps, cooled it to 1400 K in 9 ps and then to 100 K, and relaxed it. r²SCAN at 500 eV (PAW, Γ point, dipole correction) then relaxed it for up to 12 steps, towards 0.12 eV/Å. Atoms tagged 0 stayed where the potentials put them, and those tagged 2 moved as one body. The undoped stacks' and crystalline oxides' values were calculated beforehand in the DFT code, with the same PAW files. A threshold shift is the vacuum step of a blank, which is the same stack with a layer of HfO₂, less this stack's.", "check_against_measurements": "This method missed its check: for six elements, differences between mean shifts were 0.32 V off, where 0.25 was allowed and predicting no change gives 0.44. That supports a large change's direction, and not its size. The other quantities are unchecked. Measured with Al alone, in other stacks: +40 mV for each 10¹⁴/cm² (Suarez-Segovia et al., IEEE Electron Device Letters), and +0.12 V for 0.56 nm of its oxide (Zheng et al., IEEE Transactions on Electron Devices, 2022). Measured with Y alone, in other stacks: −0.14 V for 0.1 nm of its oxide, and −0.22 V for 0.7 nm (Zheng et al., IEEE Transactions on Electron Devices, 2022).", "limits": "There is no silicon channel, gate metal or fixed charge, and the layer was put at the interface by hand. The potentials have no explicit long-range electrostatics. PET-MAD's energies favour large dipoles more than r²SCAN's do, so it probably exaggerates differences between layers. The slab's free faces can set its gap. The melt's height is fixed by an assumed volume for each oxide, which the added thickness mostly repeats.", "note": "This is one small glass. Its step scatters from glass to glass by 0.6 to 1.2 V, depending on the layer, so only the mean of many is a prediction. A state's shares are as the DFT code divides it among the atoms, and another division would give other shares.", "zero_of_the_shifts": "The blank only adds HfO₂ to HfO₂, which should shift nothing, yet its vacuum step lies 0.26 ± 0.05 V from that of the stack with no layer, for an unknown cause. So the zero of these shifts is unsure by about that much, and those from the blank were mostly more negative than the measured ones. This layer's mean shift is negative from the blank and positive from the stack with no layer, so the calculation doesn't show which way it moves a threshold.", "threshold_shift_of_all_cells_V": {"mean": -0.074, "standard_error": 0.081, "cells": 128, "mean_from_the_stack_with_no_layer": 0.19}, "r2SCAN": {"vacuum_step_hafnia_less_silica_eV": -1.633, "slab_gap_eV": 4.512, "highest_filled_state_shares": {"O": 0.96, "Si": 0.0, "Hf": 0.03, "Y": 0.0, "Al": 0.01}, "lowest_empty_state_shares": {"O": 0.4, "Si": 0.0, "Hf": 0.59, "Y": 0.0, "Al": 0.0}, "threshold_shift_V": -0.011, "largest_force_left_eV_per_angstrom": 0.047, "dopants": {"Al": {"effective_coordination_number": 4.28, "oxygen_bond_angstrom": 1.791, "share_of_its_oxygens_on_Si": 0.48, "share_of_its_oxygens_on_Hf": 0.6}, "Y": {"effective_coordination_number": 4.85, "oxygen_bond_angstrom": 2.219, "share_of_its_oxygens_on_Si": 0.56, "share_of_its_oxygens_on_Hf": 0.44}}, "Si_O_Si_bridges": 42, "oxygens_on_one_Si": 13, "O_O_bonds": 0}, "structure_from_the_learned_potentials": {"cell_angstrom": [10.5, 10.5, 28.0], "elements": "O Si Si O O Si Si O O Si O O Si O O O O O Si O O O O O O O O O Si O O Si O O O Si Si O O O Si O O O Si O O Si O O Si Si Si O Si O O O O Si O O Si Si Si O Si Si O O O O O O Hf O Hf Hf O O O O Hf Hf O Hf O O O O O O Hf Hf O O Hf Hf O O Hf O O Hf Hf O O O O Hf Hf O O Hf O O Hf O O O O O Hf O O Hf O Hf O Hf O O O O Hf O O O Hf O O O O Hf O Y Al O Al O O O O Al O O O Al O Y O Al O Al", "tags": "01110100000101101000111101010101000000001111011110100011100101011101100111221122212122111222121122112212222111121121112212121211122222121122112111111111111111111111", "positions_angstrom": [[0.079, 10.281, 7.526], [8.48, 4.725, 10.781], [6.607, 6.451, 9.554], [1.06, 3.784, 9.719], [1.404, 2.57, 7.322], [6.828, 3.603, 8.88], [5.028, 10.358, 6.89], [2.867, 2.865, 5.212], [10.083, 4.404, 7.546], [9.795, 4.608, 5.934], [2.537, 8.238, 8.294], [8.345, 3.77, 9.467], [1.362, 2.436, 5.701], [6.419, 7.773, 8.685], [5.562, 2.779, 12.953], [9.0, 10.304, 5.367], [5.576, 6.576, 10.799], [5.268, 10.115, 8.469], [1.043, 3.939, 8.122], [8.203, 4.44, 5.583], [8.186, 9.489, 9.077], [4.432, 4.595, 11.905], [1.565, 2.552, 13.099], [0.662, 8.854, 10.07], [4.459, 1.349, 6.587], [1.097, 10.297, 12.274], [0.972, 0.906, 5.31], [7.392, 1.347, 11.775], [0.024, 10.211, 5.888], [3.32, 4.18, 14.154], [4.045, 9.175, 6.357], [4.85, 4.232, 13.497], [6.815, 3.069, 7.366], [0.403, 8.743, 5.367], [2.076, 5.134, 7.727], [9.358, 0.05, 8.578], [3.682, 5.298, 7.949], [0.218, 3.483, 5.174], [10.279, 6.094, 5.484], [7.656, 1.917, 5.247], [4.055, 5.911, 11.092], [7.509, 1.323, 14.92], [8.024, 6.233, 10.315], [1.879, 4.95, 12.027], [0.621, 7.326, 6.107], [3.671, 5.495, 9.574], [9.173, 9.52, 11.816], [6.574, 2.702, 11.661], [5.579, 3.858, 15.131], [2.228, 7.192, 5.897], [8.977, 1.886, 15.318], [4.264, 2.882, 6.058], [7.805, 0.562, 6.112], [8.265, 0.832, 7.657], [0.002, 9.975, 11.069], [6.029, 2.823, 10.072], [6.257, 5.135, 8.702], [6.435, 10.212, 6.108], [4.238, 3.925, 7.315], [0.905, 5.03, 10.757], [4.31, 6.599, 7.195], [1.121, 6.418, 9.964], [3.308, 7.849, 6.905], [1.845, 4.078, 13.454], [1.133, 7.734, 9.005], [10.065, 0.618, 9.933], [7.058, 3.302, 5.795], [6.548, 9.299, 9.257], [3.514, 7.179, 11.978], [5.545, 3.432, 5.178], [0.199, 7.421, 7.692], [0.778, 4.791, 14.417], [9.102, 6.66, 15.318], [1.619, 3.707, 19.001], [4.189, 3.783, 21.301], [0.307, 3.785, 22.775], [5.666, 9.202, 18.652], [3.202, 7.27, 17.146], [5.604, 5.538, 20.818], [3.074, 5.532, 21.012], [2.748, 0.281, 22.823], [4.46, 8.852, 13.986], [6.852, 2.032, 22.401], [0.643, 5.65, 18.688], [8.326, 5.533, 21.013], [6.853, 9.031, 22.401], [9.589, 3.436, 19.103], [10.083, 1.193, 14.455], [2.1, 5.497, 17.225], [7.998, 7.281, 22.825], [5.558, 3.786, 22.773], [5.601, 2.035, 20.815], [3.018, 3.764, 17.574], [1.604, 9.03, 22.402], [1.722, 2.269, 16.913], [9.786, 7.186, 19.177], [1.603, 5.531, 22.403], [4.19, 7.283, 21.302], [6.358, 7.481, 15.557], [4.641, 5.711, 16.946], [1.603, 2.032, 22.401], [0.307, 0.285, 22.774], [7.197, 5.439, 16.937], [9.44, 3.782, 21.301], [9.439, 7.284, 21.301], [0.306, 7.287, 22.777], [0.352, 2.036, 20.817], [6.992, 0.399, 18.871], [9.706, 0.312, 19.174], [8.043, 7.526, 16.729], [5.853, 5.696, 18.704], [3.076, 9.032, 21.013], [9.237, 1.576, 17.016], [8.27, 3.751, 17.589], [7.998, 0.281, 22.824], [1.605, 0.01, 18.071], [5.921, 9.613, 15.146], [4.379, 3.913, 19.114], [2.748, 7.279, 22.826], [3.075, 2.034, 21.012], [6.932, 7.448, 18.547], [8.325, 9.033, 21.013], [3.03, 0.525, 16.582], [2.749, 3.782, 22.826], [7.068, 9.541, 16.87], [9.439, 0.283, 21.3], [4.481, 0.309, 19.213], [5.675, 2.055, 18.745], [6.375, 9.339, 10.885], [4.188, 0.283, 21.3], [5.556, 0.287, 22.774], [0.354, 5.537, 20.818], [8.325, 2.034, 21.011], [5.556, 7.286, 22.776], [0.336, 8.991, 18.719], [0.353, 9.036, 20.817], [9.936, 5.086, 17.206], [1.712, 7.537, 18.51], [6.854, 5.531, 22.402], [5.604, 9.036, 20.818], [4.446, 7.329, 19.099], [6.914, 3.936, 19.066], [7.999, 3.781, 22.825], [0.495, 1.953, 18.57], [9.932, 4.901, 11.397], [5.738, 7.696, 12.707], [1.102, 1.004, 13.653], [6.991, 9.396, 13.492], [7.579, 10.16, 12.007], [5.555, 5.758, 13.811], [4.274, 9.211, 17.025], [2.325, 7.72, 15.507], [4.18, 2.084, 17.322], [9.919, 5.123, 15.39], [4.909, 0.823, 15.354], [9.406, 9.081, 17.307], [7.5, 4.063, 11.88], [5.903, 5.643, 15.591], [2.178, 0.134, 14.804], [2.431, 8.554, 13.598], [6.75, 2.457, 17.063], [8.402, 0.065, 17.798], [8.919, 3.544, 15.442], [6.04, 2.197, 15.429]]}, "structure_after_r2SCAN": {"cell_angstrom": [10.5, 10.5, 28.0], "elements": "O Si Si O O Si Si O O Si O O Si O O O O O Si O O O O O O O O O Si O O Si O O O Si Si O O O Si O O O Si O O Si O O Si Si Si O Si O O O O Si O O Si Si Si O Si Si O O O O O O Hf O Hf Hf O O O O Hf Hf O Hf O O O O O O Hf Hf O O Hf Hf O O Hf O O Hf Hf O O O O Hf Hf O O Hf O O Hf O O O O O Hf O O Hf O Hf O Hf O O O O Hf O O O Hf O O O O Hf O Y Al O Al O O O O Al O O O Al O Y O Al O Al", "tags": "01110100000101101000111101010101000000001111011110100011100101011101100111221122212122111222121122112212222111121121112212121211122222121122112111111111111111111111", "positions_angstrom": [[0.079, 10.281, 7.526], [8.485, 4.743, 10.763], [6.64, 6.46, 9.507], [1.057, 3.796, 9.719], [1.404, 2.57, 7.322], [6.835, 3.625, 8.863], [5.028, 10.358, 6.89], [2.867, 2.865, 5.212], [10.083, 4.404, 7.546], [9.795, 4.608, 5.934], [2.537, 8.238, 8.294], [8.347, 3.768, 9.466], [1.362, 2.436, 5.701], [6.433, 7.782, 8.645], [5.562, 2.804, 12.928], [9.0, 10.304, 5.367], [5.618, 6.545, 10.761], [5.268, 10.115, 8.469], [1.043, 3.939, 8.122], [8.203, 4.44, 5.583], [8.208, 9.469, 9.057], [4.39, 4.57, 11.822], [1.646, 2.64, 12.923], [0.661, 8.899, 10.021], [4.459, 1.349, 6.587], [1.139, 10.396, 12.142], [0.972, 0.906, 5.31], [7.401, 1.389, 11.674], [0.024, 10.211, 5.888], [3.303, 4.264, 14.112], [4.045, 9.175, 6.357], [4.825, 4.304, 13.406], [6.815, 3.069, 7.366], [0.403, 8.743, 5.367], [2.076, 5.134, 7.727], [9.358, 0.05, 8.578], [3.682, 5.298, 7.949], [0.218, 3.483, 5.174], [10.279, 6.094, 5.484], [7.656, 1.917, 5.247], [4.077, 5.93, 11.044], [7.495, 1.42, 14.631], [8.06, 6.249, 10.265], [1.9, 5.06, 11.968], [0.621, 7.326, 6.107], [3.672, 5.501, 9.55], [9.207, 9.559, 11.766], [6.569, 2.735, 11.614], [5.579, 4.006, 14.979], [2.228, 7.192, 5.897], [8.943, 2.024, 15.027], [4.264, 2.882, 6.058], [7.805, 0.562, 6.112], [8.265, 0.832, 7.657], [0.017, 10.031, 11.004], [6.002, 2.873, 10.047], [6.289, 5.156, 8.646], [6.435, 10.212, 6.108], [4.238, 3.925, 7.315], [0.894, 5.061, 10.728], [4.31, 6.599, 7.195], [1.084, 6.448, 9.942], [3.308, 7.849, 6.905], [1.853, 4.154, 13.355], [1.128, 7.754, 8.988], [10.051, 0.679, 9.902], [7.058, 3.302, 5.795], [6.563, 9.303, 9.217], [3.53, 7.23, 11.848], [5.545, 3.432, 5.178], [0.199, 7.421, 7.692], [0.746, 4.822, 14.291], [8.995, 6.779, 14.979], [1.557, 3.861, 18.66], [4.114, 3.938, 20.964], [0.232, 3.941, 22.439], [5.624, 9.342, 18.349], [3.146, 7.411, 16.851], [5.53, 5.693, 20.481], [3.0, 5.688, 20.676], [2.674, 0.437, 22.487], [4.448, 9.029, 13.709], [6.778, 2.187, 22.065], [0.571, 5.799, 18.356], [8.251, 5.689, 20.676], [6.779, 9.187, 22.065], [9.529, 3.597, 18.783], [10.065, 1.355, 14.166], [2.028, 5.665, 16.922], [7.923, 7.437, 22.488], [5.483, 3.941, 22.436], [5.527, 2.191, 20.479], [2.957, 3.931, 17.222], [1.529, 9.186, 22.066], [1.677, 2.408, 16.596], [9.703, 7.344, 18.824], [1.529, 5.687, 22.067], [4.116, 7.438, 20.966], [6.301, 7.613, 15.305], [4.577, 5.86, 16.658], [1.529, 2.187, 22.064], [0.233, 0.441, 22.438], [7.155, 5.593, 16.677], [9.366, 3.938, 20.964], [9.365, 7.44, 20.965], [0.232, 7.443, 22.441], [0.278, 2.192, 20.481], [6.94, 0.548, 18.583], [9.631, 0.46, 18.851], [8.02, 7.67, 16.45], [5.784, 5.835, 18.403], [3.001, 9.187, 20.676], [9.213, 1.72, 16.708], [8.2, 3.887, 17.29], [7.924, 0.437, 22.487], [1.553, 0.182, 17.823], [5.849, 9.76, 14.936], [4.305, 4.091, 18.786], [2.674, 7.435, 22.489], [3.0, 2.19, 20.675], [6.869, 7.592, 18.252], [8.25, 9.189, 20.676], [3.019, 0.676, 16.366], [2.675, 3.937, 22.49], [7.029, 9.671, 16.624], [9.364, 0.439, 20.963], [4.403, 0.454, 18.857], [5.626, 2.208, 18.413], [6.403, 9.358, 10.838], [4.114, 0.439, 20.964], [5.482, 0.442, 22.437], [0.28, 5.693, 20.482], [8.251, 2.189, 20.675], [5.482, 7.441, 22.44], [0.278, 9.153, 18.393], [0.279, 9.191, 20.48], [9.843, 5.246, 16.895], [1.641, 7.701, 18.187], [6.779, 5.687, 22.066], [5.529, 9.191, 20.482], [4.377, 7.475, 18.788], [6.844, 4.065, 18.758], [7.925, 3.937, 22.489], [0.449, 2.108, 18.242], [9.933, 4.904, 11.394], [5.781, 7.791, 12.594], [1.126, 1.118, 13.485], [7.036, 9.462, 13.392], [7.619, 10.211, 11.924], [5.505, 5.851, 13.612], [4.244, 9.334, 16.716], [2.281, 7.851, 15.21], [4.131, 2.265, 17.032], [9.81, 5.246, 15.093], [4.871, 0.978, 15.113], [9.37, 9.249, 16.96], [7.486, 4.097, 11.86], [5.873, 5.8, 15.364], [2.164, 0.241, 14.624], [2.437, 8.685, 13.317], [6.734, 2.545, 16.755], [8.348, 0.22, 17.494], [8.824, 3.677, 15.129], [6.034, 2.319, 15.08]]}, "run_times": ["melt and quench of 2 cells with the learned potential PET-MAD, 64 runs (164 atoms): 2,008 to 5,995 s each on 4 vCPUs (AMD EPYC, Intel Xeon).", "r²SCAN relaxation, 128 runs (164 atoms): 88 to 833 s each on 16 vCPUs (AMD EPYC, Intel Xeon).", "HSE06 single point, 4 runs (164 atoms): 411 to 614 s each on 16 vCPUs (AMD EPYC)."]}